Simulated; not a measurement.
{"formula": "FeCoRh", "space_group": "I4mm", "property": "electric field gradients and quadrupole couplings", "method": {"name": "r²SCAN", "program": "dft", "known_error": "In our tests on 74 crystals, none a known magnet or with a U, 83 quadrupole couplings lay typically 10% from the measured ones, but small ones can be far off, and in four salts with nearly degenerate d orbitals Fe's Mössbauer splittings were mostly 1.6 to 3 times too large."}, "notes": ["The gradients are for atoms at rest. Vzz is the tensor's principal value of largest size. A coupling is the size of eQVzz/h, for the isotope's tabulated quadrupole moment Q (Stone, IAEA, INDC(NDS)-0833, 2021).", "The gradients are those of the magnetic state, whose order, uneven filling of the orbitals or slight distortion can give a site a gradient or an asymmetry that the structure's symmetry forbids. Where it makes a site's atoms differ, the largest is given. An NQR line leaves out the hyperfine field of that order, which would split it.", "The remaining notes are on the crystal's structure and ground state.", "r²SCAN puts the magnetic metals Cr, Fe and Co too low in energy beside many of their compounds, so one that has been made can seem unstable, most of all where that element is among its competing phases.", "r²SCAN can give a metal moments that are too large, or that the real one lacks, and can choose the wrong order."], "caution": "Some of these results are doubtful; see the notes after them.", "values": {"sites": {"Fe": {"Vzz_1e21_V_per_m2": 0.56, "asymmetry": 0.0}, "Co": {"Vzz_1e21_V_per_m2": 1.33, "asymmetry": 0.0, "Vzz_axis": "along c", "isotope": "59Co", "quadrupole_coupling_size_MHz": 13.5, "highest_NQR_line_MHz": 2.89}, "Rh": {"Vzz_1e21_V_per_m2": 2.21, "asymmetry": 0.0}}}, "structure": {"cell": {"a": 2.9, "c": 8.923}, "sites": [["Fe", "2a", 0, 0, 0], ["Co", "2a", 0, 0, 0.3504], ["Rh", "2a", 0, 0, 0.6721]], "relaxed_in": "r²SCAN", "starting_structure": "a calculated one from the Alexandria database"}, "ground_state": {"method": "r²SCAN", "program": "dft", "energy_above_hull_meV_per_atom": 8, "magnetic_order": "ferromagnetic"}, "notes_on_the_results": {"notes": ["By Löwdin's projections, Co's d orbitals hold 7.68 electrons, and dxy + dx²−y² − (dxz + dyz)/2 − dz² is +0.05, with z along the axis of Vzz. These counts move charge from anions to cations, so they compare only between sites with like neighbours, and to about 0.03 electron. A positive imbalance makes Vzz more positive, but uneven p orbitals, which aren't counted, often outweigh it.", "At Fe and Rh, a coarser mesh of k-points may change the gradient by up to a quarter, or by 0.04 × 10²¹ V/m² where it is small.", "The remaining notes are on the crystal's structure and ground state.", "The ground state leaves out spin–orbit coupling, which is strong on Rh, and can change or remove the moments, and with them the order and any gap."]}, "run_times": {"this_property": ["r²SCAN single point with electric field gradients, 2 runs (3 atoms, spin-polarised): 63 s (10,800 k-points) and 2.4 min (26,244 k-points) on 16 vCPUs (Intel Xeon).", "r²SCAN single point (3 atoms, 6,561 k-points, spin-polarised): 2.3 min on 4 vCPUs (Intel Xeon).", "Together these used 64 vCPU-minutes."]}}